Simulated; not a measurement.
{"defect": "a vacancy of As", "passivant": "H", "place": "2.0 Å into the In₀.₅Ga₀.₅As from interface 1, the upper cation-terminated (001) face of In₀.₅Ga₀.₅As under Al₂O₃", "stack": "Al₂O₃ on cation-terminated In₀.₅Ga₀.₅As(001)", "series": ["the passivants of one As vacancy (at As89, a vacancy of As) in a stack of Al₂O₃ on cation-terminated In₀.₅Ga₀.₅As(001), by the passivant", "H at the As vacancy of In₀.₅Ga₀.₅As in a stack of Al₂O₃ on cation-terminated In₀.₅Ga₀.₅As(001), by its depth at interface 1, the upper cation-terminated (001) face of In₀.₅Ga₀.₅As under Al₂O₃"], "model": "The clean cell has 262 atoms and is 11.8 × 11.7 Å in the plane. It repeats 19 Å of In₀.₅Ga₀.₅As and 13 Å of amorphous Al₂O₃, with no vacuum. The cell is a periodic stack of 19 Å of In₀.₅Ga₀.₅As(001), at its own r²SCAN lattice in the plane, and 13 Å of amorphous Al₂O₃, of about 3.2 g/cm³. The alloy is ordered, with In and Ga in alternate planes that are normal to the interface. The channel's two faces have 19 In–O, 14 Ga–O and 2 Ga–H bonds. The film has just enough oxygen to close every shell. The learned potentials NEP89 and PET-MAD melted the film and cooled it over about 140 ps, with restraints that kept the faces' chosen bonds, the layers and a small dipole, and kept it from crystallising. It was chosen from several such quenches for a clean gap and a weak field in the channel, in r²SCAN. r²SCAN made and undid 12 defects in it, to let it settle, and relaxed its atoms and its period. A real interface has many local structures, and this is only one model. The disorder of so small a cell leaves a built-in field of about 0.5 V/nm in the film, in HSE06, which shifts its levels with depth.", "method": "Plane-wave PAW DFT in our DFT code, with waves that fade out about a cutoff of 510 eV and end at 561, the one k-point (¼, ¼, ¼) and 0.01 eV of Gaussian smearing. The meta-GGA r²SCAN and the screened hybrid HSE06 each relaxed all the atoms, at a fixed lattice. The learned potential PET-MAD, which knows no charge, relaxed 76 starts of the bare defect and 42 with the passivant, and proposed their forms. Rough neutral single points, and then the relaxed states' orbitals, suggested which charges could be stable with the Fermi level between about -1.6 and 2.5 eV on HSE06's scale below. No charge past ±4 was tried, nor past ±2 in a cell that differs from the clean one only by an O atom or an added H. r²SCAN relaxed the likeliest forms, and any that were built by rule, with the charge +3, +2, +1, 0, −1, −2, −3 or −4 when bare and +4, +2, +1, 0, −1 or −2 with the passivant. In each charge that the bare defect or the passivated one held, it also relaxed any new form among the lowest two that another learned potential found from those forms and 32 or more distortions. For the bare and the passivated defect that search had two rounds, whose starts and forms are counted together, repeats included. The second had more and other distortions, and handed up to twice as many forms to r²SCAN. Since the first binding energies suggested that the two cells had settled differently, each was then also started from the other's stable states, with the passivant taken out or put in as ions. Forms in which two of the alloy's own unlike atoms had changed places were dropped, and the lowest were relaxed again with those changed back. At the last, a form in which the passivant had left the vacancy also counted if its charge lay at either of them. Where the passivant lay over 1.2 Å above or below the vacancy, and the fitted dipole put the charge towards that, the model of the images was centred where that dipole was least, of five points from one to the other. At the last, one or more charges were also relaxed from the next charge's atoms. HSE06 relaxed the lowest of them, and further starts. Each charge's lowest state was then solved again with a free spin and a search for lower electronic states. A charge counts only if it stays at the defect, and its periodic images are removed by this study's own solution of Komsa and Pasquarello's model for layered dielectrics. The single points are only of the charges that HSE06 holds. So small a cell can't show a shallow level. A layer's band edges are calculated apart, in the same functional on a k-mesh, and lined up by the potential at its inner atoms. They are the bulk material's, and lack a thin layer's confinement, though a monolayer's are those of the lone sheet. A crystal's have r²SCAN's shift from spin–orbit coupling, which nothing else has, and a glass's lie in the tails of its bands. No energy has vibrations or temperature.", "known_errors": "Against 10 measured activation energies of H₂'s reaction with dangling bonds and of the H's loss, with zero-point terms, HSE06 was 0.35 eV off on average (16% of their size). That missed our marks, but beat predicting no change between like cases. The others' mean misses were: HISS 0.36 eV (17%), r²SCAN 0.39 eV (18%). At the Si and Ge of a channel, its barriers counted from H₂ in the gas were on average 0.33 eV too low (21%), and its energies to free an H atom 0.48 eV too high (18%). Some of the measured barriers count from H₂ dissolved in the oxide, which could move that first error by 0.1 eV (6%) either way. Those are all in Si, SiGe, SiC or SiO₂, and no other material's, passivant's or step's energy was checked. r²SCAN's anharmonic X–H stretches were on average 2.6% from 12 measured ones, some of them on free surfaces. That failed our check, as it did no better between like cases than predicting no change. Against 10 measured levels of dangling bonds at Si and SiC under SiO₂, HSE06 was 0.58 eV off on average (28% of the gap). That failed our check, as it did no better between like cases than predicting no change. On Si its +1/0 levels were on average 0.31 eV too low (28%), and its 0/−1 levels 0.13 eV too high (12%). On SiC those of a C adatom over a second-layer C, which may not be the measured centre, were 2.01 eV too high (62%). Against 46 measured levels of main-group defects in bulk crystals, placed in the middle of such stacks' channels, HSE06 gave a value for 43, and was 0.13 eV off on average (7% of the gap). That missed our marks, but beat predicting no change between like cases. Against 24 measured levels of transition metals placed likewise, HSE06 was 0.18 eV off on average (13% of the gap). That passed our check. Against 9 measured levels in insulators, which are less surely assigned, HSE06 gave a value for 7, and was 0.54 eV off on average (8% of the insulator's calculated gap), mostly too low. That missed our marks, but beat predicting no change between like cases. Against 36 measured valence offsets at insulators, HSE06 was 0.73 eV off on average (36% of their size), mostly too low. That missed our marks, but beat predicting no change between like cases. HSE06's isotropic hyperfine couplings were a median of 22% from 9 measured ones. That missed our marks, but beat predicting no change between like cases. This stack's HSE06 barrier for holes from In₀.₅Ga₀.₅As into amorphous Al₂O₃, as a mean over its interfaces, is 0.50 eV (19%) under one laboratory's measurement. This stack's HSE06 barrier for electrons from the valence edge of In₀.₅Ga₀.₅As into amorphous Al₂O₃, as a mean over its interfaces, is 0.08 eV (2%) under the median of 2 laboratories' measurements. A 4×4 k-mesh moved r²SCAN's formation energies of seven defects by up to 0.03 eV (about 1%) in a stack on Si that is 12 Å wide, and a Si vacancy's by 0.18 eV (about 5%) in one of 11 Å. The search for forms had one round unless the method says two, and it can miss a lower one, above all in a glass. After one round, a harder search put some charge over 0.1 eV lower in r²SCAN in 18 of 70 random defects, by 0.55 eV on average (19% of those formation energies) and up to 1.3. After two, a third round did so in 8 of 50 others, by 0.47 eV on average (23% of those formation energies) and up to 1.0. A state with fewer than two unpaired electrons had our DFT code's light search for lower electronic states, and its standard one lowered none of 180 such states. In 139 defects, VASP's r²SCAN levels on the same structures differed by 0.02 eV on average (0.8% of the first layer's HSE06 gap). In 73 cases drawn at random, a wider search from another seed found a passivated form over 0.1 eV lower in r²SCAN for 21, by up to 3.44 eV (74% of its binding energy). In 69 cases, VASP's r²SCAN binding energy on the same structures differed by 0.03 eV on average (0.5%).", "notes": ["In HSE06's charge +4 the passivant has left the vacancy's neighbours, and bonds only to O111. That charge's energies and levels are those of the open vacancy with the passivant beside it.", "In HSE06's charge +2 the passivant has left the vacancy's neighbours, and bonds only to O105. That charge's energies and levels are those of the open vacancy with the passivant beside it.", "In HSE06's charge +1 the passivant has left the vacancy's neighbours, and bonds only to O105. That charge's energies and levels are those of the open vacancy with the passivant beside it.", "In HSE06's charge −1 the passivant has left the vacancy's neighbours, and bonds only to O105. The stack's own In99 lies within 1.2 Å of the vacant site, so that charge's energies and levels aren't those of an open vacancy.", "In HSE06's charge −2 the passivant has left the vacancy's neighbours, and bonds only to O105. The stack's own In99 lies within 1.2 Å of the vacant site, so that charge's energies and levels aren't those of an open vacancy.", "The lone interstitial: In HSE06's charge +1 it brings the new bond As58–H263.", "At a level outside the gap of In₀.₅Ga₀.₅As, one of the two charges would in time give its carrier to those bands. It stays at the defect here, since this thin cell's gap is wider or its own atoms hold it.", "Bare: In HSE06 these atoms have left their sites in the clean stack, by up to 1.9 Å: in charge +1, 0, −1, −2 and −3, In99. The energies and levels of such a charge include that rearrangement.", "With the passivant: In HSE06 these atoms have left their sites in the clean stack, by up to 2.6 Å: in charge +4, +2, +1, 0, −1 and −2, In99. The energies and levels of such a charge include that rearrangement.", "With the passivant: In charge +4 it lies 1.1 Å into the amorphous Al₂O₃ from interface 1, the upper cation-terminated (001) face of In₀.₅Ga₀.₅As under Al₂O₃.", "With the passivant: In charge +2 it lies 1.0 Å into the In₀.₅Ga₀.₅As from interface 1, the upper cation-terminated (001) face of In₀.₅Ga₀.₅As under Al₂O₃.", "Bare: In a separate study of the same states, a cell of twice the area moved HSE06's level +2/+1 by +0.11 eV (21% of the gap), 0/−1 by +0.12 eV (24% of the gap), −1/−2 by -0.28 eV (53% of the gap) and −2/−3 by +0.15 eV (29% of the gap). So the levels aren't converged to better than that."], "conventions": "Edges, levels and orbitals count from each functional's own valence edge of In₀.₅Ga₀.₅As, where that layer comes nearest to the bare defect, though a lone interstitial inside that layer counts from the edge at its own place. A built-in field makes that edge vary with depth, which moves any energy that changes the charge. A binding energy is what it takes to remove the passivant, and a reaction energy is negative where passivation gives energy off. An energy at an edge or at mid-gap has the Fermi level there in In₀.₅Ga₀.₅As, and each defect in its lowest held charge. Atoms keep their numbers in the clean stack, added ones follow those, and z runs across the layers. Each near atom is at its periodic image nearest the defect, so a bond may cross the cell's edge. An IAO charge is an atom's charge in our DFT code's intrinsic atomic orbitals.", "band_edges_eV": {"HSE06": {"In₀.₅Ga₀.₅As": {"valence": 0.0, "conduction": 0.52}, "amorphous Al₂O₃": {"valence": -2.37, "conduction": 3.06}}, "HISS": {"In₀.₅Ga₀.₅As": {"valence": 0.0, "conduction": 0.84}, "amorphous Al₂O₃": {"valence": -2.88, "conduction": 3.63}}, "TASK": {"In₀.₅Ga₀.₅As": {"valence": 0.0, "conduction": 0.83}, "amorphous Al₂O₃": {"valence": -1.91, "conduction": 4.21}}, "r²SCAN": {"In₀.₅Ga₀.₅As": {"valence": 0.0, "conduction": 0.19}, "amorphous Al₂O₃": {"valence": -1.75, "conduction": 2.62}}, "G₀W₀ from HSE06, in the bulk crystal, on HSE06's scale, with no like correction to the defect's levels": {"known_error": "G₀W₀'s edges aren't shown to be better than the hybrids'. It has no vertex terms or vibrations, its gap of Si is 1.41 eV, or 26% over the 1.12 measured at room temperature, and a start from r²SCAN made seven crystals' gaps 6 to 15% narrower.", "In₀.₅Ga₀.₅As": {"valence": -0.53, "conduction": 0.14}}}, "binding_energy_eV": {"against a free H atom": {"with both in charge +2": {"HSE06": 3.49, "HISS": 3.53, "r²SCAN": 3.44}, "with both in charge +1": {"HSE06": 1.9, "r²SCAN": 1.95}, "with both in charge 0": {"HSE06": 2.62, "HISS": 2.71, "r²SCAN": 2.66}, "at the valence edge": {"HSE06": 2.47, "HISS": 2.63, "r²SCAN": 2.24}, "at mid-gap": {"HSE06": 2.21, "HISS": 2.22, "r²SCAN": 2.32}, "at the conduction edge": {"HSE06": 2.41, "HISS": 2.61, "r²SCAN": 2.41}}}, "reaction_energy_at_mid-gap_eV": {"exchanging atoms with H₂ molecules": {"HSE06": 0.05, "HISS": 0.05}}, "effect on the gap of In₀.₅Ga₀.₅As": {"bare, it has the charge +1 across the gap, as a fixed charge or an ionised donor; with the passivant, it has a deep level in the gap, but in charge +2 the passivant has left the vacancy": ["HSE06", "HISS", "r²SCAN"], "bare, it has a deep level in the gap; with the passivant, it is neutral across the gap": ["TASK"]}, "lowest_held_charges_as_the_Fermi_level_rises_through_that_gap": {"bare": {"HSE06": ["+1"], "HISS": ["+1"], "TASK": ["+1", "0", "−1"], "r²SCAN": ["+1"]}, "passivated": {"HSE06": ["+2", "0"], "HISS": ["+2", "0"], "TASK": ["0"], "r²SCAN": ["+2", "0"]}}, "charge_transition_levels_eV": {"bare": {"+3/+2, which are never the lowest together in HSE06": {"HSE06": 0.21, "HISS": 0.36, "TASK": -0.17, "r²SCAN": -0.05}, "+3/+1": {"HSE06": -0.4, "HISS": -0.27, "TASK": -0.74, "r²SCAN": -0.62}, "+1/0": {"HISS": 0.94, "TASK": 0.5, "r²SCAN": 0.44}, "−1/−3": {"HSE06": 1.46, "HISS": 1.72, "TASK": 1.57, "r²SCAN": 1.17}}, "passivated": {"+4/+2": {"HSE06": -0.31, "HISS": -0.16, "TASK": -0.77, "r²SCAN": -0.53}, "+2/+1, which are never the lowest together in HSE06": {"HSE06": 0.58, "HISS": 0.79, "TASK": 0.31, "r²SCAN": 0.29}, "+2/0": {"HSE06": 0.29, "HISS": 0.43, "TASK": -0.08, "r²SCAN": 0.01}, "+1/0, which are never the lowest together in HSE06": {"HSE06": 0.01, "HISS": 0.07, "TASK": -0.46, "r²SCAN": -0.27}}}, "agreement_of_the_functionals": {"spread_of_the_binding_energy_at_mid-gap": "0.11 eV, or 5% of HSE06's binding energy", "all_give_the_reaction_with_the_elements_one_sign": true}, "bare_at_mid-gap_in_HSE06": [{"charge": "+1", "net_spin_moment_mu_B": 0, "atoms": [{"atom": "Ga84", "bonds_angstrom": {"As92": 2.464, "As74": 2.495, "As75": 2.507, "In99": 2.944}, "bond_angles_degrees": [81.7, 106.8, 107.2, 110.1, 115.7, 130.1], "iao_charge": 0.06, "iao_charge_in_the_clean_stack": 0.11}, {"atom": "Ga98", "bonds_angstrom": {"O110": 1.849, "O107": 1.861, "O113": 1.9, "As90": 2.331}, "bond_angles_degrees": [85.5, 101.9, 106.5, 107.9, 110.7, 133.2], "iao_charge": 0.85, "iao_charge_in_the_clean_stack": 0.67}, {"atom": "In81", "bonds_angstrom": {"As94": 2.577, "As78": 2.579, "As73": 2.59}, "bond_angles_degrees": [116.0, 117.4, 118.0], "iao_charge": 0.4, "iao_charge_in_the_clean_stack": 0.25}, {"atom": "In99", "bonds_angstrom": {"O105": 2.165, "O111": 2.237, "O137": 2.245, "Ga84": 2.944}, "bond_angles_degrees": [79.0, 82.0, 91.6, 104.1, 112.0, 162.1], "iao_charge": 0.78, "iao_charge_in_the_clean_stack": 0.95}, {"atom": "As96", "bonds_angstrom": {"Ga104": 2.439, "Ga88": 2.472, "In83": 2.617}, "bond_angles_degrees": [94.6, 98.1, 99.5], "iao_charge": -0.2, "iao_charge_in_the_clean_stack": -0.18}, {"atom": "O184", "bonds_angstrom": {"Al202": 1.709, "Al143": 1.786, "Al207": 1.833}, "bond_angles_degrees": [89.6, 127.3, 135.0], "iao_charge": -0.92, "iao_charge_in_the_clean_stack": -0.9}, {"atom": "In101", "bonds_angstrom": {"O108": 2.123, "O235": 2.199, "As95": 2.602, "As90": 2.748}, "bond_angles_degrees": [90.1, 106.1, 108.6, 109.5, 117.2, 123.4], "iao_charge": 0.89, "iao_charge_in_the_clean_stack": 0.93}, {"atom": "O113", "bonds_angstrom": {"Al180": 1.787, "Al210": 1.84, "Ga98": 1.9}, "bond_angles_degrees": [94.2, 126.4, 138.4], "iao_charge": -0.87, "iao_charge_in_the_clean_stack": -0.89}], "distances_across_the_defect_angstrom": {"Ga84–In99": 2.94, "Ga98–In99": 4.06, "Ga84–In81": 4.58, "In81–In99": 4.59, "Ga98–In81": 5.11, "Ga84–Ga98": 5.23}, "new_bonds_angstrom": {"Ga84–In99": 2.94, "Ga98–O113": 1.9, "In99–O137": 2.24, "Al143–O184": 1.79}, "broken_bonds_angstrom": {"As96–In99": 3.88, "In99–O184": 3.67, "In101–O113": 2.91, "O112–Al143": 3.05}, "largest_move_of_a_host_atom_angstrom": {"within 5 Å": 1.59, "beyond": 0.49}, "localised_orbitals": [{"eV": 1.21, "spin": "both", "filling": 0.0, "share_on_the_near_atoms": 0.51, "largest_shares": {"Ga84": 0.12, "In81": 0.12, "In99": 0.09, "As92": 0.03}}, {"eV": 1.44, "spin": "both", "filling": 0.0, "share_on_the_near_atoms": 0.46, "largest_shares": {"In81": 0.17, "Ga84": 0.07, "In99": 0.06, "As73": 0.04}}], "included_correction_for_periodic_images_eV": 0.04}], "passivated_in_HSE06": [{"charge": "+4", "net_spin_moment_mu_B": 0, "atoms": [{"atom": "H263", "bonds_angstrom": {"O111": 1.025}, "iao_charge": 0.39}, {"atom": "In99", "bonds_angstrom": {"O184": 2.06, "O105": 2.076, "O162": 2.258, "As96": 2.527}, "bond_angles_degrees": [69.6, 75.6, 98.9, 107.3, 110.4, 153.0], "iao_charge": 1.02, "iao_charge_in_the_clean_stack": 0.95}, {"atom": "O111", "bonds_angstrom": {"H263": 1.025, "Al145": 1.798, "Al202": 1.813}, "bond_angles_degrees": [103.5, 109.3, 110.5], "iao_charge": -0.81, "iao_charge_in_the_clean_stack": -0.9}, {"atom": "In101", "bonds_angstrom": {"O108": 2.127, "O235": 2.257, "As95": 2.646, "As90": 2.757}, "bond_angles_degrees": [85.3, 103.8, 104.3, 109.4, 119.7, 126.0], "iao_charge": 0.93, "iao_charge_in_the_clean_stack": 0.93}, {"atom": "O113", "bonds_angstrom": {"Al180": 1.789, "Al210": 1.896, "Ga98": 1.944}, "bond_angles_degrees": [92.4, 120.8, 142.1], "iao_charge": -0.85, "iao_charge_in_the_clean_stack": -0.89}], "new_bonds_angstrom": {"Ga98–O113": 1.94, "In99–O162": 2.26, "O111–H263": 1.03}, "broken_bonds_angstrom": {"In99–O111": 3.27, "In101–O113": 2.6}, "largest_move_of_a_host_atom_angstrom": {"within 5 Å": 1.42, "beyond": 0.59}, "included_correction_for_periodic_images_eV": 0.71}, {"charge": "+2", "net_spin_moment_mu_B": 0, "atoms": [{"atom": "H263", "bonds_angstrom": {"O105": 0.981}, "iao_charge": 0.36}, {"atom": "As96", "bonds_angstrom": {"Ga104": 2.439, "Ga88": 2.483, "In83": 2.63}, "bond_angles_degrees": [96.1, 98.8, 101.4], "iao_charge": -0.28, "iao_charge_in_the_clean_stack": -0.18}, {"atom": "In99", "bonds_angstrom": {"O111": 2.214, "O137": 2.292}, "bond_angles_degrees": [79.6], "iao_charge": 0.59, "iao_charge_in_the_clean_stack": 0.95}, {"atom": "O105", "bonds_angstrom": {"H263": 0.981, "Al143": 1.777, "Ga100": 2.064}, "bond_angles_degrees": [109.5, 112.2, 113.0], "iao_charge": -0.73, "iao_charge_in_the_clean_stack": -0.86}, {"atom": "O184", "bonds_angstrom": {"Al202": 1.717, "Al143": 1.773, "Al207": 1.844}, "bond_angles_degrees": [88.3, 129.8, 133.4], "iao_charge": -0.92, "iao_charge_in_the_clean_stack": -0.9}, {"atom": "In101", "bonds_angstrom": {"O108": 2.12, "O235": 2.2, "As95": 2.611, "As90": 2.765}, "bond_angles_degrees": [89.1, 107.2, 108.0, 108.1, 117.2, 124.2], "iao_charge": 0.91, "iao_charge_in_the_clean_stack": 0.93}, {"atom": "O113", "bonds_angstrom": {"Al180": 1.791, "Al210": 1.854, "Ga98": 1.901}, "bond_angles_degrees": [94.1, 125.1, 139.0], "iao_charge": -0.86, "iao_charge_in_the_clean_stack": -0.89}, {"atom": "O112", "bonds_angstrom": {"Al180": 1.707, "Ga100": 1.756}, "bond_angles_degrees": [158.2], "iao_charge": -0.88, "iao_charge_in_the_clean_stack": -0.86}], "new_bonds_angstrom": {"Ga98–O113": 1.9, "In99–O137": 2.29, "O105–H263": 0.98, "Al143–O184": 1.77}, "broken_bonds_angstrom": {"As96–In99": 4.19, "In99–O105": 2.66, "In99–O184": 3.84, "In101–O113": 2.85, "O112–Al143": 3.03}, "largest_move_of_a_host_atom_angstrom": {"within 5 Å": 1.79, "beyond": 1.24}, "included_correction_for_periodic_images_eV": 0.17, "near_atoms_angstrom": {"In81": [-0.88, -1.22, -1.56], "In99": [1.24, 1.06, 1.45], "O107": [0.97, -2.15, 2.22], "O111": [0.2, 0.4, 3.29], "As94": [-2.21, -2.64, 0.15], "As78": [-2.21, 0.53, -2.91], "H263": [0.03, 3.59, 1.06], "Ga84": [2.54, 2.21, -1.7], "As73": [1.03, -2.36, -2.9], "As96": [-2.12, 3.25, 0.26], "H114": [-2.85, -0.4, 2.62], "Al145": [0.54, -1.27, 3.71], "Ga98": [2.77, -2.26, 1.79], "O105": [0.78, 3.66, 1.68], "In97": [-0.3, -3.77, 1.66], "Ga102": [-3.64, -1.28, 1.63], "Ga88": [-3.51, 1.99, -1.37], "O137": [2.73, 1.77, 3.04], "As90": [3.98, -2.88, -0.11], "Al202": [-0.19, 1.31, 4.73], "In83": [-0.89, 4.86, -1.42], "O184": [-0.7, 2.86, 4.21], "Al143": [0.18, 4.1, 3.3], "Ga100": [2.25, 4.95, 1.02], "O113": [3.44, -3.34, 3.21], "O108": [-4.63, -2.64, 2.52], "Al210": [3.76, -1.91, 4.33], "Ga104": [-3.72, 4.89, 1.08], "Al207": [-1.66, 4.22, 5.02], "O112": [2.56, 5.81, 2.53], "Al180": [3.44, -5.07, 3.7], "In101": [5.77, -3.96, 1.7], "As95": [-4.96, -5.28, -0.25], "O235": [5.23, -5.39, 3.28]}}, {"charge": "+1", "net_spin_moment_mu_B": 1, "atoms": [{"atom": "H263", "bonds_angstrom": {"O105": 0.983}, "iao_charge": 0.36}, {"atom": "In81", "bonds_angstrom": {"As94": 2.674, "As78": 2.685, "As73": 2.723}, "bond_angles_degrees": [100.9, 103.9, 105.2], "iao_charge": 0.15, "iao_charge_in_the_clean_stack": 0.25}, {"atom": "As96", "bonds_angstrom": {"Ga104": 2.437, "Ga88": 2.493, "In83": 2.635}, "bond_angles_degrees": [96.1, 98.9, 102.2], "iao_charge": -0.29, "iao_charge_in_the_clean_stack": -0.18}, {"atom": "In99", "bonds_angstrom": {"O111": 2.234, "O137": 2.331}, "bond_angles_degrees": [77.7], "iao_charge": 0.62, "iao_charge_in_the_clean_stack": 0.95}, {"atom": "O105", "bonds_angstrom": {"H263": 0.983, "Al143": 1.775, "Ga100": 2.088}, "bond_angles_degrees": [109.1, 111.3, 112.7], "iao_charge": -0.74, "iao_charge_in_the_clean_stack": -0.86}, {"atom": "O184", "bonds_angstrom": {"Al202": 1.715, "Al143": 1.777, "Al207": 1.844}, "bond_angles_degrees": [88.4, 129.1, 134.4], "iao_charge": -0.92, "iao_charge_in_the_clean_stack": -0.9}, {"atom": "In101", "bonds_angstrom": {"O108": 2.116, "O235": 2.217, "As95": 2.597, "As90": 2.758}, "bond_angles_degrees": [89.9, 106.1, 109.0, 109.1, 117.3, 123.3], "iao_charge": 0.89, "iao_charge_in_the_clean_stack": 0.93}, {"atom": "O113", "bonds_angstrom": {"Al180": 1.784, "Al210": 1.847, "Ga98": 1.9}, "bond_angles_degrees": [94.4, 126.2, 138.3], "iao_charge": -0.86, "iao_charge_in_the_clean_stack": -0.89}], "new_bonds_angstrom": {"Ga98–O113": 1.9, "In99–O137": 2.33, "O105–H263": 0.98, "Al143–O184": 1.78}, "broken_bonds_angstrom": {"As96–In99": 4.14, "In99–O105": 2.63, "In99–O184": 3.87, "In101–O113": 2.91, "O112–Al143": 3.0}, "largest_move_of_a_host_atom_angstrom": {"within 5 Å": 1.8, "beyond": 1.26}, "hirshfeld_spins": {"In81": 0.36, "In99": 0.09, "As94": 0.08, "As78": 0.06}, "hyperfine_couplings_MHz": [{"atom": "In81", "isotope": "In-115", "isotropic": 4039.2, "principal_values": [3946.5, 3949.6, 4221.6]}, {"atom": "In99", "isotope": "In-115", "isotropic": 582.7, "principal_values": [561.6, 567.5, 618.9]}, {"atom": "As94", "isotope": "As-75", "isotropic": 154.4, "principal_values": [129.5, 133.3, 200.4]}, {"atom": "As73", "isotope": "As-75", "isotropic": 143.4, "principal_values": [125.4, 127.7, 177.0]}], "localised_orbitals": [{"eV": 0.15, "spin": "up", "filling": 1.0, "share_on_the_near_atoms": 0.47, "largest_shares": {"In81": 0.29, "In99": 0.09, "As94": 0.07, "As78": 0.06}}, {"eV": 0.94, "spin": "down", "filling": 0.0, "share_on_the_near_atoms": 0.44, "largest_shares": {"In81": 0.25, "Ga84": 0.08, "In99": 0.06, "As94": 0.06}}, {"eV": 1.22, "spin": "up", "filling": 0.0, "share_on_the_near_atoms": 0.5, "largest_shares": {"Ga84": 0.24, "In99": 0.1, "As75": 0.06, "As74": 0.05}}, {"eV": 1.33, "spin": "down", "filling": 0.0, "share_on_the_near_atoms": 0.47, "largest_shares": {"Ga84": 0.19, "In99": 0.09, "In81": 0.07, "As75": 0.05}}], "included_correction_for_periodic_images_eV": 0.06}, {"charge": "0", "net_spin_moment_mu_B": 0, "atoms": [{"atom": "H263", "bonds_angstrom": {"In81": 1.761}, "iao_charge": -0.16}, {"atom": "As96", "bonds_angstrom": {"Ga104": 2.434, "Ga88": 2.481, "In83": 2.619}, "bond_angles_degrees": [94.8, 98.3, 100.2], "iao_charge": -0.21, "iao_charge_in_the_clean_stack": -0.18}, {"atom": "In99", "bonds_angstrom": {"O105": 2.17, "O111": 2.268, "O137": 2.274, "Ga84": 2.835}, "bond_angles_degrees": [77.3, 81.4, 92.5, 102.5, 111.9, 163.6], "iao_charge": 0.82, "iao_charge_in_the_clean_stack": 0.95}, {"atom": "O184", "bonds_angstrom": {"Al202": 1.709, "Al143": 1.79, "Al207": 1.832}, "bond_angles_degrees": [89.6, 126.8, 135.8], "iao_charge": -0.92, "iao_charge_in_the_clean_stack": -0.9}, {"atom": "In101", "bonds_angstrom": {"O108": 2.118, "O235": 2.213, "As95": 2.593, "As90": 2.744}, "bond_angles_degrees": [90.7, 105.0, 108.9, 109.9, 117.4, 123.4], "iao_charge": 0.88, "iao_charge_in_the_clean_stack": 0.93}, {"atom": "O113", "bonds_angstrom": {"Al180": 1.783, "Al210": 1.836, "Ga98": 1.904}, "bond_angles_degrees": [94.2, 127.2, 137.7], "iao_charge": -0.87, "iao_charge_in_the_clean_stack": -0.89}, {"atom": "O112", "bonds_angstrom": {"Al180": 1.691, "Ga100": 1.772}, "bond_angles_degrees": [160.0], "iao_charge": -0.89, "iao_charge_in_the_clean_stack": -0.86}, {"atom": "Al143", "bonds_angstrom": {"O105": 1.721, "O162": 1.735, "O184": 1.79, "O238": 1.805}, "bond_angles_degrees": [85.8, 92.4, 104.9, 118.7, 122.9, 125.7], "iao_charge": 1.34, "iao_charge_in_the_clean_stack": 1.33}], "new_bonds_angstrom": {"In81–H263": 1.76, "Ga84–In99": 2.84, "Ga98–O113": 1.9, "In99–O137": 2.27, "Al143–O184": 1.79}, "broken_bonds_angstrom": {"As96–In99": 3.89, "In99–O184": 3.72, "In101–O113": 2.93, "O112–Al143": 3.02}, "largest_move_of_a_host_atom_angstrom": {"within 5 Å": 1.63, "beyond": 0.91}, "included_correction_for_periodic_images_eV": -0.01}, {"charge": "−1", "net_spin_moment_mu_B": 1, "atoms": [{"atom": "H263", "bonds_angstrom": {"O105": 0.974}, "iao_charge": 0.37}, {"atom": "In99", "bonds_angstrom": {"Ga84": 2.666, "Ga98": 2.783, "In81": 2.824}, "bond_angles_degrees": [96.4, 104.6, 114.3], "iao_charge": 0.28, "iao_charge_in_the_clean_stack": 0.95}, {"atom": "As96", "bonds_angstrom": {"Ga104": 2.449, "Ga88": 2.486, "In83": 2.627}, "bond_angles_degrees": [98.0, 101.2, 101.5], "iao_charge": -0.28, "iao_charge_in_the_clean_stack": -0.18}, {"atom": "O105", "bonds_angstrom": {"H263": 0.974, "Al143": 1.758, "Ga100": 2.013}, "bond_angles_degrees": [112.2, 113.0, 116.6], "iao_charge": -0.75, "iao_charge_in_the_clean_stack": -0.86}, {"atom": "O111", "bonds_angstrom": {"Al202": 1.713, "Al145": 1.722}, "bond_angles_degrees": [109.6], "iao_charge": -0.93, "iao_charge_in_the_clean_stack": -0.9}, {"atom": "O184", "bonds_angstrom": {"Al202": 1.715, "Al143": 1.782, "Al207": 1.828}, "bond_angles_degrees": [89.3, 127.3, 137.0], "iao_charge": -0.92, "iao_charge_in_the_clean_stack": -0.9}, {"atom": "O112", "bonds_angstrom": {"Al180": 1.713, "Ga100": 1.769}, "bond_angles_degrees": [148.6], "iao_charge": -0.88, "iao_charge_in_the_clean_stack": -0.86}, {"atom": "Al143", "bonds_angstrom": {"O162": 1.733, "O105": 1.758, "O238": 1.779, "O184": 1.782}, "bond_angles_degrees": [85.7, 93.3, 109.1, 116.4, 121.7, 126.7], "iao_charge": 1.38, "iao_charge_in_the_clean_stack": 1.33}], "new_bonds_angstrom": {"In81–In99": 2.82, "Ga84–In99": 2.67, "Ga98–In99": 2.78, "O105–H263": 0.97, "Al143–O184": 1.78}, "broken_bonds_angstrom": {"As96–In99": 4.18, "In99–O105": 3.35, "In99–O111": 2.95, "In99–O184": 4.73, "O112–Al143": 2.92}, "largest_move_of_a_host_atom_angstrom": {"within 5 Å": 2.39, "beyond": 0.37}, "hirshfeld_spins": {"In99": 0.26, "Ga98": 0.18, "As90": 0.11, "In81": 0.08}, "hyperfine_couplings_MHz": [{"atom": "In81", "isotope": "In-115", "isotropic": 453.7, "principal_values": [417.1, 423.3, 520.6]}, {"atom": "Ga98", "isotope": "Ga-69", "isotropic": 326.0, "principal_values": [266.5, 271.5, 440.1]}, {"atom": "In99", "isotope": "In-115", "isotropic": -242.3, "principal_values": [-380.3, -370.4, 23.9]}, {"atom": "As90", "isotope": "As-75", "isotropic": -3.7, "principal_values": [-52.1, -49.9, 90.7]}], "localised_orbitals": [{"eV": 1.02, "spin": "down", "filling": 0.0, "share_on_the_near_atoms": 0.34, "largest_shares": {"In99": 0.21, "Ga98": 0.16, "As90": 0.09, "In81": 0.09}}], "included_correction_for_periodic_images_eV": 0.02}, {"charge": "−2", "net_spin_moment_mu_B": 0, "atoms": [{"atom": "H263", "bonds_angstrom": {"O105": 0.974}, "iao_charge": 0.37}, {"atom": "As96", "bonds_angstrom": {"Ga104": 2.439, "Ga88": 2.489, "In83": 2.628}, "bond_angles_degrees": [97.4, 100.6, 101.8], "iao_charge": -0.29, "iao_charge_in_the_clean_stack": -0.18}, {"atom": "In99", "bonds_angstrom": {"Ga98": 2.559, "Ga84": 2.585, "In81": 2.757}, "bond_angles_degrees": [102.3, 104.8, 122.1], "iao_charge": 0.15, "iao_charge_in_the_clean_stack": 0.95}, {"atom": "O105", "bonds_angstrom": {"H263": 0.974, "Al143": 1.755, "Ga100": 2.014}, "bond_angles_degrees": [112.6, 113.3, 117.6], "iao_charge": -0.75, "iao_charge_in_the_clean_stack": -0.86}, {"atom": "O111", "bonds_angstrom": {"Al202": 1.692, "Al145": 1.709}, "bond_angles_degrees": [112.5], "iao_charge": -0.95, "iao_charge_in_the_clean_stack": -0.9}, {"atom": "O184", "bonds_angstrom": {"Al202": 1.715, "Al143": 1.784, "Al207": 1.821}, "bond_angles_degrees": [89.7, 127.2, 137.3], "iao_charge": -0.92, "iao_charge_in_the_clean_stack": -0.9}, {"atom": "O112", "bonds_angstrom": {"Al180": 1.713, "Ga100": 1.77}, "bond_angles_degrees": [149.1], "iao_charge": -0.88, "iao_charge_in_the_clean_stack": -0.86}, {"atom": "Al143", "bonds_angstrom": {"O162": 1.734, "O105": 1.755, "O238": 1.783, "O184": 1.784}, "bond_angles_degrees": [85.4, 92.6, 109.8, 116.0, 123.0, 126.2], "iao_charge": 1.39, "iao_charge_in_the_clean_stack": 1.33}], "new_bonds_angstrom": {"In81–In99": 2.76, "Ga84–In99": 2.59, "Ga98–In99": 2.56, "O105–H263": 0.97, "Al143–O184": 1.78}, "broken_bonds_angstrom": {"As96–In99": 4.31, "In99–O105": 3.45, "In99–O111": 3.22, "In99–O184": 4.96, "O112–Al143": 2.91}, "largest_move_of_a_host_atom_angstrom": {"within 5 Å": 2.59, "beyond": 0.31}, "included_correction_for_periodic_images_eV": 0.14}], "hydrogen's_vibrations_in_r²SCAN": {"charge": "+2", "stretches_with_only_that_bond's_atoms_moving_per_cm": [{"bond": "O105–H263", "length_angstrom": 0.987, "with_H": {"harmonic": 3256, "anharmonic_fundamental": 2922}, "with_D": {"harmonic": 2370, "anharmonic_fundamental": 2196}}], "harmonic_modes_of_its_H_with_all_other_atoms_held_per_cm": [780, 922, 3162], "their_zero_point_energy_eV": {"H": 0.301, "D": 0.213}}, "higher_forms_with_the_passivant": {"charge +4": {"HSE06": [{"eV_higher": 0.1, "net_spin_moment_mu_B": 0, "new_bonds_angstrom": {"Ga98–O113": 1.92, "O137–H263": 0.97}, "broken_bonds_angstrom": {"In101–O113": 2.92}}], "r²SCAN": [{"eV_higher": 0.03, "net_spin_moment_mu_B": 0, "new_bonds_angstrom": {"Ga98–O113": 1.95, "In99–O162": 2.37, "O137–H263": 1.03}, "broken_bonds_angstrom": {"In99–O111": 2.99, "In101–O113": 2.63}}, {"eV_higher": 0.06, "net_spin_moment_mu_B": 0, "new_bonds_angstrom": {"Ga98–O113": 1.92, "O137–H263": 0.97}, "broken_bonds_angstrom": {"In101–O113": 2.88}}, {"eV_higher": 1.34, "net_spin_moment_mu_B": 0, "new_bonds_angstrom": {"Ga98–O113": 1.87, "O107–H263": 0.97}, "broken_bonds_angstrom": {"In101–O113": 3.14}}]}, "charge +2": {"HSE06": [{"eV_higher": 0.19, "net_spin_moment_mu_B": 0, "new_bonds_angstrom": {"Ga98–O113": 1.9, "In99–O137": 2.12, "In99–H263": 1.71, "Al143–O184": 1.79}, "broken_bonds_angstrom": {"As96–In99": 3.9, "In99–O184": 3.38, "In101–O113": 2.91, "O112–Al143": 3.04}}], "r²SCAN": [{"eV_higher": 0.1, "net_spin_moment_mu_B": 0, "new_bonds_angstrom": {"As74–In99": 2.61, "As75–In99": 2.63, "Ga84–In99": 2.8, "Ga84–O105": 1.9, "Ga84–O137": 1.96, "As92–In99": 2.65, "Ga98–O113": 1.91, "O111–H263": 0.97, "Al143–O184": 1.8}, "broken_bonds_angstrom": {"As74–Ga84": 4.94, "As75–Ga84": 4.61, "Ga84–As92": 3.1, "As96–In99": 4.94, "In99–O105": 3.75, "In99–O111": 5.43, "In99–O184": 6.41, "In101–O113": 2.9, "O112–Al143": 2.97}}, {"eV_higher": 0.37, "net_spin_moment_mu_B": 0, "new_bonds_angstrom": {"Ga84–H263": 1.59, "Ga98–O113": 1.93}, "broken_bonds_angstrom": {"In101–O113": 2.9}}, {"eV_higher": 0.56, "net_spin_moment_mu_B": 0, "new_bonds_angstrom": {"Ga98–O113": 1.91, "In99–H263": 1.86, "Al143–O184": 1.81}, "broken_bonds_angstrom": {"In99–O184": 3.01, "In101–O113": 2.9, "O112–Al143": 2.84}}, {"eV_higher": 1.02, "net_spin_moment_mu_B": 0, "new_bonds_angstrom": {"Ga98–H263": 1.58}}]}, "charge +1": {"HSE06": [{"eV_higher": 0.16, "net_spin_moment_mu_B": 1, "new_bonds_angstrom": {"Ga84–H263": 1.66, "Ga98–O113": 1.9, "In99–O137": 2.22, "Al143–O184": 1.79}, "broken_bonds_angstrom": {"As96–In99": 3.83, "In99–O184": 3.46, "In101–O113": 2.93, "O112–Al143": 3.05}}], "r²SCAN": [{"eV_higher": 0.09, "net_spin_moment_mu_B": 1, "new_bonds_angstrom": {"In81–H263": 1.9, "Ga98–O113": 1.91, "In99–O137": 2.22, "In99–H263": 2.11, "Al143–O184": 1.79}, "broken_bonds_angstrom": {"As96–In99": 3.91, "In99–O184": 3.59, "In101–O113": 2.89, "O112–Al143": 3.06}}, {"eV_higher": 0.14, "net_spin_moment_mu_B": 1, "new_bonds_angstrom": {"As74–In99": 2.65, "As75–In99": 2.68, "Ga84–In99": 2.72, "Ga84–O105": 1.89, "Ga84–O137": 1.94, "As92–In99": 2.9, "Ga98–O113": 1.91, "O111–H263": 0.97, "Al143–O184": 1.8}, "broken_bonds_angstrom": {"As74–Ga84": 4.92, "As75–Ga84": 4.59, "Ga84–As92": 2.87, "As96–In99": 4.66, "In99–O105": 3.8, "In99–O111": 5.12, "In99–O184": 6.26, "In101–O113": 2.99, "O112–Al143": 3.03}}, {"eV_higher": 0.31, "net_spin_moment_mu_B": 1, "new_bonds_angstrom": {"Ga84–H263": 1.6, "Ga98–O113": 1.93}, "broken_bonds_angstrom": {"In101–O113": 2.93}}]}, "charge 0": {"HSE06": [{"eV_higher": 0.38, "net_spin_moment_mu_B": 0, "new_bonds_angstrom": {"In81–In99": 2.88, "Ga84–In99": 2.87, "Ga98–O113": 1.9, "O105–H263": 0.97, "Al143–O184": 1.78}, "broken_bonds_angstrom": {"As96–In99": 3.45, "In99–O105": 3.04, "In99–O184": 4.05, "In101–O113": 2.94, "O112–Al143": 2.95}}], "r²SCAN": [{"eV_higher": 0.36, "net_spin_moment_mu_B": 0, "new_bonds_angstrom": {"As74–In99": 2.74, "As75–In99": 2.78, "In81–In99": 2.91, "Ga84–In99": 2.94, "Ga84–O111": 2.01, "Ga84–O137": 1.98, "As92–In99": 3.01, "Ga98–O113": 1.92, "O105–H263": 0.99, "Al143–O184": 1.79}, "broken_bonds_angstrom": {"As74–Ga84": 5.16, "As75–Ga84": 5.1, "Ga84–As92": 3.54, "As96–In99": 4.44, "In99–O105": 3.75, "In99–O111": 4.69, "In99–O184": 6.1, "In101–O113": 2.98, "O112–Al143": 2.88}}, {"eV_higher": 0.51, "net_spin_moment_mu_B": 0, "new_bonds_angstrom": {"In81–In99": 2.9, "Ga84–In99": 2.86, "Ga98–O113": 1.91, "O105–H263": 0.98, "Al143–O184": 1.79}, "broken_bonds_angstrom": {"As96–In99": 3.56, "In99–O105": 2.95, "In99–O184": 4.03, "In101–O113": 2.89, "O112–Al143": 2.9}}, {"eV_higher": 0.75, "net_spin_moment_mu_B": 0, "new_bonds_angstrom": {"In81–In99": 3.08, "Ga98–H263": 1.61, "Al143–O184": 1.8}, "broken_bonds_angstrom": {"As96–In99": 3.24, "In99–O184": 3.5, "O112–Al143": 2.87}}, {"eV_higher": 1.04, "net_spin_moment_mu_B": 0, "new_bonds_angstrom": {"In81–Ga84": 2.86, "In81–H263": 2.06, "Ga98–O113": 1.93, "In99–H263": 1.87}, "broken_bonds_angstrom": {"In81–As94": 3.05, "In101–O113": 2.95}}]}, "charge −2": {"HSE06": [{"eV_higher": 0.3, "net_spin_moment_mu_B": 0, "new_bonds_angstrom": {"In81–In99": 2.79, "Ga84–In99": 2.55, "Ga98–In99": 2.6, "O111–H263": 0.97, "Al143–O184": 1.82}, "broken_bonds_angstrom": {"As96–In99": 4.21, "In99–O105": 3.19, "In99–O111": 3.42, "In99–O184": 4.91, "O112–Al143": 3.05}}, {"eV_higher": 0.36, "net_spin_moment_mu_B": 0, "new_bonds_angstrom": {"In81–In99": 3.03, "Ga84–In99": 2.7, "Ga98–In99": 2.66, "O107–H263": 1.01, "Al143–O184": 1.79}, "broken_bonds_angstrom": {"As96–In99": 4.01, "Ga98–O107": 2.39, "In99–O111": 2.6, "In99–O184": 4.05, "O112–Al143": 3.0}}], "r²SCAN": [{"eV_higher": 0.18, "net_spin_moment_mu_B": 0, "new_bonds_angstrom": {"In81–In99": 3.1, "Ga84–In99": 2.74, "Ga98–In99": 2.66, "O107–H263": 1.02, "Al143–O184": 1.8}, "broken_bonds_angstrom": {"As96–In99": 4.1, "Ga98–O107": 2.34, "In99–O184": 3.96, "O112–Al143": 2.95}}, {"eV_higher": 0.21, "net_spin_moment_mu_B": 0, "new_bonds_angstrom": {"In81–In99": 2.98, "Ga84–In99": 2.59, "Ga98–In99": 2.68, "O111–H263": 0.97, "Al143–O184": 1.82}, "broken_bonds_angstrom": {"As96–In99": 4.09, "In99–O111": 3.13, "In99–O184": 4.38, "O112–Al143": 2.94}}]}}, "run_times": ["r²SCAN relaxation in our DFT code, 141 runs (261 to 263 atoms): 151 to 4,841 s each on 16 vCPUs (AMD EPYC, AMD EPYC 9755, AMD EPYC 9R45, Intel Xeon, Intel Xeon 6975P-C).", "search of the defect's forms with the learned potential PET-MAD, 6 runs (261 to 263 atoms): 269 to 461 s each on 16 vCPUs (AMD EPYC, Intel Xeon).", "r²SCAN single point with a search for lower states in our DFT code, 8 runs (262 to 263 atoms): 114 to 402 s each on 32 vCPUs (AMD EPYC, AMD EPYC 9755, Intel Xeon).", "r²SCAN rough single points on the proposed forms in our DFT code, 12 runs (261 to 263 atoms): 135 to 371 s each on 16 vCPUs (AMD EPYC, AMD EPYC 9755, Intel Xeon, Intel Xeon 6975P-C).", "relaxations with a learned potential, and not DFT, 27 runs (261 to 263 atoms): 5 to 20 s each on one shared H100.", "r²SCAN single point with a search for lower states in our DFT code, 16 runs (261 to 262 atoms): 15 to 22 s each on one H100.", "HSE06 relaxation in our DFT code, 20 runs (261 to 263 atoms): 275 to 1,765 s each on 32 vCPUs (AMD EPYC, AMD EPYC 9755, Intel Xeon).", "HSE06 single point with a search for lower states in our DFT code (262 atoms): 55 s on one H200.", "HSE06 single point with a search for lower states in our DFT code, 19 runs (261 to 262 atoms): 54 to 77 s each on one H100.", "r²SCAN relaxation in our DFT code, 22 runs (261 to 262 atoms): 15 to 33 s each on one H100.", "HSE06 relaxation in our DFT code, 22 runs (261 to 262 atoms): 22 to 79 s each on one H100.", "HISS single point with a search for lower states in our DFT code, 14 runs (261 to 262 atoms): 68 to 84 s each on one H100.", "TASK single point with a search for lower states in our DFT code, 12 runs (261 to 262 atoms): 15 to 25 s each on one H100.", "TASK single point with a search for lower states in our DFT code, 2 runs (261 to 262 atoms): 143 to 200 s each on 32 vCPUs (AMD EPYC).", "r²SCAN displacements of hydrogen in our DFT code (262 atoms): 1,796 s on 16 vCPUs (AMD EPYC 9755).", "HSE06 single point with a search for lower states in our DFT code, 3 runs (263 atoms): 969 to 1,308 s each on 60 vCPUs (AMD EPYC, Intel Xeon)."]}